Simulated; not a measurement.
{"formula": "Pt3Al", "space_group": "I4/mcm", "property": "Bader charges", "method": {"name": "r²SCAN, with Bader's analysis of the density", "program": "our DFT code", "known_error": "In our tests on over 100 crystals, our DFT code's and VASP's mean charges of an element differed by 0.01 e in the median, and by about 0.3 e at most, in perchlorates, where our DFT code's match a calculation with all the electrons."}, "notes": ["A Bader charge is not an oxidation state: in a salt it's usually smaller, and in an alloy it also counts how the atoms share the space.", "Our own script averages the atoms' charges, and gives any maximum of the density on a bond between two like atoms of a non-metal or metalloid to those atoms.", "Electrons between the atoms, as in an electride, count as an atom's unless the density has a maximum there.", "The values leave out spin–orbit coupling."], "values": {"mean_charges_e": {"Pt": -0.74, "Al": 2.21}, "mean_basin_volumes_Å3": {"Pt": 18.1, "Al": 4.8}}, "structure": {"cell": {"a": 5.469, "c": 7.894}, "sites": [["Pt", "4a", 0, 0, 0.25], ["Pt", "8h", 0.209, 0.709, 0], ["Al", "4b", 0, 0.5, 0.25]], "relaxed_in": "r²SCAN", "starting_structure": "a calculated one from the Materials Project"}, "ground_state": {"method": "r²SCAN", "program": "our DFT code", "energy_above_hull_meV_per_atom": 0, "magnetic_order": "none"}, "run_times": {"this_property": ["Our DFT code, r²SCAN single point with Bader charges (8 atoms, 9×9×9 k-mesh): 11 s on 4 vCPUs (AMD EPYC)."]}}